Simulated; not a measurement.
{"material": "amorphous Si₇₆Ga₂₄ oxide", "family": "optical oxide films and glasses", "design": {"base": "Si", "second": "Ga", "second_percent": 24, "third": null, "third_percent": 0, "fourth": null, "fourth_percent": 0}, "nominal_atomic_percent": {"Ga": 8.33, "O": 65.28, "Si": 26.39}, "method": "One cell of this glass, which learned potentials quenched from the melt and DFT then relaxed. One cell's values scatter about the glass's. Springs kept the hot anions from pairing. So fast a quench leaves more disorder than a real glass has, and the composition may really crystallise or unmix. VASP then calculated the cells in r²SCAN+rVV10 at one k-point, without spin. A cell counts as relaxed if no force is over 0.15 eV/Å. A learned potential proposes how the ions follow a strain or a field, and directions in which it slides are pinned. That can leave one cell's modulus a fifth too high. The moduli are Voigt's averages, an upper bound. Neighbours are counted within 1.32 times the cation's usual distance to its three nearest anions, and their means are over the cations. The mean bond length averages each kind of bond's median. The formation energy is from the elements' crystals and molecules, whose runs had their own cutoff and k-meshes, with no correction. The electrons' responses are plain r²SCAN's. The spectrum is of independent electrons on a finer mesh, with the empty bands raised by HSE06's shift. Tauc's line is fitted where α is 30,000 to 100,000 per cm, and no gap is given where it ends well below the cells' lowest transitions. The index is at 633 nm, from ε∞ in a finite field, with that spectrum's dispersion.", "check_against_measurements": {"summary": "Against measurements on dense films and bulk glasses of oxides and oxynitrides, this method's mean error, and its root-mean-square error in a change, were: density 1% low and 5% (45 cases); Young's modulus 18% low and 21% (29 cases); index 1% high and 3% (34 cases); dielectric constant κ 3% low and 37% (76 cases); Tauc gap 13% low and 23% (31 cases, and 1 with no value). Over amorphous materials of all sorts, they were 1% high and 2% for 50 bond lengths, and 1% high and 13% for 53 coordination numbers. No formation energy or thermal conductivity was compared.", "properties": {"density": {"bar": "met", "least_change_taken_as_resolved": "12%"}, "Young's modulus": {"bar": "missed, with an error in a change of 21% (23% among films), against a bar of 11% and 64% for predicting no change", "least_change_taken_as_resolved": "26%"}, "refractive index": {"bar": "missed, with an error in a change of 4.1% among films, against a bar of 3.5% and 19% for predicting no change", "least_change_taken_as_resolved": "7%"}, "dielectric constant κ": {"bar": "missed, with an error in a change of 37% (45% among films), against a bar of 15% and 90% for predicting no change", "least_change_taken_as_resolved": "57%"}, "Tauc gap": {"bar": "missed, with an error in a change of 23%, against a bar of 9% and 39% for predicting no change", "least_change_taken_as_resolved": "26%"}, "mean bond length": {"bar": "missed, with an error in a change of 2.7% among films, against a bar of 2% and 22% for predicting no change", "least_change_taken_as_resolved": "4%"}, "mean coordination number": {"bar": "missed, with an error in a change of 13% (15% among films), against a bar of 10% and 69% for predicting no change", "least_change_taken_as_resolved": "17%"}}}, "atoms_in_the_cell": {"Ga": 8, "O": 64, "Si": 26}, "density_g_per_cm3": 2.667, "youngs_modulus_gpa": 54.021, "mean_coordination": 3.971, "mean_bond_length_angstrom": 1.661, "formation_energy_ev_per_atom": -2.705, "static_dielectric_constant": 4.744, "refractive_index": 1.522, "tauc_gap_ev": 5.101, "bulk_modulus_gpa": 33.516, "shear_modulus_gpa": 21.935, "electronic_dielectric_constant": 2.286, "hse06_gap_between_levels_at_gamma_ev": 4.964, "failures": [], "structure_from_the_learned_potential": {"cubic_cell_side_angstrom": 11.311, "positions_angstrom": {"Ga": [[5.701, 9.82, 9.88], [5.461, 2.99, 0.723], [5.375, 6.998, 5.933], [11.031, 9.813, 4.724], [1.897, 1.783, 7.874], [7.371, 7.072, 10.539], [6.399, 3.6, 4.893], [8.341, 4.037, 10.562]], "O": [[8.638, 7.726, 0.317], [10.587, 0.674, 9.355], [2.35, 7.343, 8.854], [9.151, 5.445, 6.253], [4.805, 1.878, 1.998], [6.966, 3.532, 3.198], [10.318, 5.303, 8.579], [8.992, 9.245, 7.063], [0.372, 4.887, 6.377], [3.566, 0.186, 10.744], [4.024, 7.144, 6.986], [4.644, 8.578, 9.143], [9.309, 2.901, 9.633], [7.3, 8.55, 9.319], [3.971, 5.572, 10.013], [2.342, 2.426, 1.149], [10.802, 7.365, 10.182], [6.002, 9.692, 0.347], [6.752, 9.954, 7.093], [1.24, 5.365, 10.067], [9.975, 9.797, 10.47], [8.823, 1.66, 2.428], [8.789, 0.538, 6.365], [9.861, 3.056, 7.05], [2.65, 9.213, 0.441], [7.547, 2.766, 5.953], [5.695, 0.166, 9.276], [10.33, 11.12, 3.787], [5.751, 7.122, 0.349], [4.395, 8.461, 2.209], [1.731, 7.927, 2.596], [3.537, 1.568, 8.492], [2.843, 9.516, 7.394], [7.437, 3.167, 0.686], [7.856, 9.909, 4.686], [2.756, 0.063, 1.943], [0.152, 1.764, 2.516], [5.74, 8.256, 4.751], [0.661, 2.795, 8.774], [5.063, 2.455, 10.395], [1.279, 0.372, 6.97], [9.272, 4.257, 2.172], [6.496, 5.476, 5.514], [6.992, 8.533, 2.491], [10.803, 6.384, 2.21], [7.404, 5.406, 9.931], [2.6, 4.92, 7.837], [10.973, 8.702, 1.194], [9.911, 2.235, 4.672], [11.226, 2.369, 11.276], [0.975, 11.072, 11.165], [5.004, 4.707, 1.039], [10.764, 8.314, 3.846], [2.803, 2.146, 3.726], [10.134, 5.082, 11.207], [0.515, 9.352, 6.199], [2.725, 4.719, 5.027], [0.719, 9.85, 8.823], [2.213, 2.85, 6.289], [7.239, 7.233, 7.034], [4.762, 3.039, 5.266], [8.177, 7.286, 4.556], [3.176, 6.657, 0.854], [0.586, 4.191, 1.679]], "Si": [[1.335, 10.136, 7.343], [2.566, 5.788, 9.214], [11.004, 5.8, 9.955], [2.948, 8.092, 1.555], [0.756, 2.631, 1.292], [5.796, 8.526, 1.395], [0.101, 7.845, 2.487], [1.921, 4.505, 6.45], [10.042, 8.382, 11.224], [10.533, 4.995, 1.528], [8.121, 3.109, 2.2], [2.485, 10.825, 0.409], [7.915, 6.307, 5.802], [10.775, 2.233, 9.718], [8.1, 10.411, 6.225], [10.15, 1.329, 3.345], [4.468, 1.132, 9.712], [7.595, 8.692, 7.744], [10.266, 4.613, 7.112], [3.497, 8.227, 8.098], [8.997, 2.141, 6.011], [3.254, 1.604, 2.233], [7.186, 8.523, 4.092], [11.247, 10.662, 9.968], [3.23, 3.114, 4.933], [4.465, 5.929, 0.213]]}}, "structure_relaxed_by_dft": {"cubic_cell_side_angstrom": 11.29, "positions_angstrom": {"Ga": [[5.715, 9.824, 9.85], [5.465, 2.975, 0.729], [5.346, 6.971, 5.903], [10.999, 9.765, 4.75], [1.874, 1.773, 7.837], [7.346, 7.073, 10.538], [6.387, 3.579, 4.889], [8.321, 4.032, 10.536]], "O": [[8.612, 7.72, 0.346], [10.574, 0.681, 9.316], [2.352, 7.348, 8.854], [9.135, 5.435, 6.236], [4.809, 1.848, 2.0], [6.944, 3.509, 3.182], [10.3, 5.312, 8.564], [8.986, 9.227, 7.045], [0.383, 4.913, 6.353], [3.57, 0.141, 10.689], [3.995, 7.139, 6.961], [4.671, 8.557, 9.113], [9.282, 2.899, 9.588], [7.304, 8.55, 9.312], [3.966, 5.576, 10.011], [2.351, 2.41, 1.117], [10.776, 7.357, 10.196], [5.979, 9.695, 0.347], [6.739, 9.94, 7.085], [1.238, 5.362, 10.066], [9.942, 9.793, 10.46], [8.808, 1.629, 2.432], [8.789, 0.538, 6.356], [9.882, 3.055, 7.031], [2.627, 9.172, 0.431], [7.562, 2.768, 5.94], [5.714, 0.196, 9.242], [10.341, 11.079, 3.783], [5.724, 7.124, 0.363], [4.373, 8.47, 2.22], [1.711, 7.933, 2.624], [3.52, 1.543, 8.449], [2.855, 9.53, 7.404], [7.432, 3.134, 0.676], [7.851, 9.899, 4.674], [2.757, 0.05, 1.92], [0.158, 1.745, 2.485], [5.728, 8.256, 4.748], [0.664, 2.809, 8.75], [5.009, 2.461, 10.382], [1.236, 0.358, 6.936], [9.262, 4.226, 2.179], [6.477, 5.458, 5.487], [6.976, 8.528, 2.481], [10.779, 6.377, 2.185], [7.378, 5.407, 9.918], [2.598, 4.922, 7.83], [10.943, 8.71, 1.22], [9.927, 2.223, 4.658], [11.196, 2.382, 11.241], [0.971, 11.067, 11.14], [5.015, 4.698, 1.055], [10.698, 8.269, 3.867], [2.784, 2.156, 3.7], [10.103, 5.058, 11.188], [0.538, 9.276, 6.204], [2.755, 4.729, 5.017], [0.718, 9.83, 8.818], [2.195, 2.857, 6.265], [7.226, 7.217, 7.027], [4.751, 2.996, 5.263], [8.155, 7.271, 4.539], [3.165, 6.627, 0.902], [0.598, 4.183, 1.676]], "Si": [[1.332, 10.105, 7.338], [2.562, 5.789, 9.211], [10.979, 5.793, 9.95], [2.927, 8.076, 1.575], [0.763, 2.625, 1.271], [5.77, 8.533, 1.399], [0.081, 7.835, 2.506], [1.931, 4.522, 6.432], [10.013, 8.382, 11.229], [10.515, 4.976, 1.529], [8.109, 3.079, 2.196], [2.482, 10.788, 0.389], [7.895, 6.294, 5.788], [10.751, 2.24, 9.682], [8.087, 10.399, 6.214], [10.149, 1.307, 3.332], [4.456, 1.129, 9.676], [7.588, 8.675, 7.732], [10.261, 4.621, 7.095], [3.5, 8.223, 8.086], [9.013, 2.139, 5.998], [3.251, 1.591, 2.218], [7.173, 8.517, 4.08], [11.217, 10.649, 9.951], [3.222, 3.108, 4.918], [4.456, 5.92, 0.237]]}}, "run_times": ["melt and quench on the learned potential PET-MAD-S 1.6 (with VASP's single points, to correct its pressure), 6 runs (98 atoms): 6,916 to 8,238 s each on 4 vCPUs (AMD EPYC).", "r²SCAN+rVV10 relaxation in VASP, 6 runs (98 atoms): 669 to 1,645 s each on 16 vCPUs (AMD EPYC, Intel Xeon).", "r²SCAN response to a field in VASP, 4 runs (98 atoms): 1,512 to 1,990 s each on 16 vCPUs (AMD EPYC, Intel Xeon).", "r²SCAN+rVV10 force constants in VASP, 4 runs (98 atoms): 1,116 to 1,281 s each on 16 vCPUs (AMD EPYC).", "r²SCAN+rVV10 elastic constants in VASP, 6 runs (98 atoms): 1,374 to 2,326 s each on 16 vCPUs (AMD EPYC, Intel Xeon).", "HSE06 levels in VASP, 4 runs (98 atoms): 197 to 284 s each on 16 vCPUs (AMD EPYC, Intel Xeon).", "r²SCAN optical spectrum in VASP, 4 runs (98 atoms): 383 to 960 s each on 16 vCPUs (AMD EPYC, Intel Xeon)."]}